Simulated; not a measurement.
{"formula": "Rb2Li2SnO4", "space_group": "C2/m", "property": "electric field gradients and quadrupole couplings", "method": {"name": "r²SCAN", "program": "dft", "known_error": "In our tests on 74 crystals, 83 quadrupole couplings of various elements lay typically 10% from the measured ones, and within 25% four times in five, though small ones can be far off."}, "notes": ["The gradients are for atoms at rest. Vzz is the tensor's principal value of largest size. A coupling is the size of eQVzz/h, for the isotope's tabulated quadrupole moment Q (Stone, IAEA, INDC(NDS)-0833, 2021). A site's number counts its element's sites in the structure's order.", "Spin–orbit coupling is left out, which can move the gradients at and beside Sn. In our tests it moved some heavy elements' by next to nothing, and Bi's in Bi₂Se₃ by over half.", "The remaining notes are on the crystal's structure and ground state.", "The gap in r²SCAN is typically 20 to 30% too narrow, by our tests."], "caution": "Some of these results are doubtful; see the notes after them.", "values": {"sites": {"Rb": {"Vzz_1e21_V_per_m2": -6.95, "asymmetry": 0.02, "isotope": "87Rb", "quadrupole_coupling_size_MHz": 22.4, "highest_NQR_line_MHz": 11.2}, "Li": {"Vzz_1e21_V_per_m2": -0.16, "asymmetry": 0.44, "Vzz_axis": "along b", "isotope": "7Li", "quadrupole_coupling_size_MHz": 0.155, "highest_NQR_line_MHz": 0.08}, "Sn": {"Vzz_1e21_V_per_m2": 11.1, "asymmetry": 1.0}, "O1": {"Vzz_1e21_V_per_m2": 7.75, "asymmetry": 0.32, "isotope": "17O", "quadrupole_coupling_size_MHz": 4.8, "highest_NQR_line_MHz": 1.41}, "O2": {"Vzz_1e21_V_per_m2": 6.8, "asymmetry": 0.94, "isotope": "17O", "quadrupole_coupling_size_MHz": 4.21, "highest_NQR_line_MHz": 1.12}}}, "structure": {"cell": {"a": 12.105, "b": 3.321, "c": 6.436, "beta": 109.05}, "sites": [["Rb", "4i", 0.1408, 0, 0.5618], ["Li", "4i", 0.3194, 0, 0.0142], ["Sn", "2a", 0, 0, 0], ["O", "4i", 0.181, 0, 0.1248], ["O", "4i", 0.4833, 0, 0.204]], "relaxed_in": "r²SCAN", "starting_structure": "a calculated one from the Alexandria database"}, "ground_state": {"method": "r²SCAN", "program": "dft", "energy_above_hull_meV_per_atom": 18, "magnetic_order": "none"}, "notes_on_the_results": {"notes": ["Where the asymmetry is near 1, Vzz's sign and axis say little."]}, "run_times": {"this_property": ["r²SCAN single point with electric field gradients (9 atoms, 360 k-points): 19 s on 4 vCPUs (Intel Xeon)."]}}